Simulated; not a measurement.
{"material": "amorphous SrTiO₃ on monolayer WS₂", "family": "amorphous insulators on monolayer channels", "design": {"channel": "WS2", "host": "Ti", "guest": "Sr", "share": 0.5, "nitrogen": 0}, "what": "one cell of amorphous SrTiO₃", "formula": "Sr21Ti21O63", "method": "Quenched from the melt with the learned potential PET-MAD, which also gave the vibrations, and relaxed with its cell in r²SCAN (our DFT code). The gap with vibrations is from one snapshot, so its difference from the gap at rest is noisy. A gap is at Γ. It passes over one filled level for every 20 anions, and up to as many empty ones that are spread over fewer than ten atoms. The optical permittivity is from r²SCAN in VASP.", "check_against_measurements": {"summary": "This method failed its check, against 20 barriers for holes by photoemission on MoS₂ and WS₂ of one or more layers. A change of insulator was 1.31 eV off (root mean square), where 0.5 was allowed and predicting no change gives 1.28. The values were 1.0 eV off, and the worst, one each of TiO₂ and ZnO, 2.5 eV. Three changes of channel on silica were 0.95 eV off, against 0.57. Six conduction edges by internal photoemission were from 0.4 eV too low to 1.4 eV too high. These figures are from before hydrogen was tethered to the anions in the melt. The channel's gap, which the barrier for electrons subtracts, is unchecked, as are the density, the permittivity and the bonds.", "properties": {}}, "caveats": ["By our own rule, a cell is partly crystallised if its cations' strongest Bragg peak is over half a perfect crystal's. Glassy ones have 0.15 to 0.4 of it, and some lie between.", "The hybrid's gaps of these glasses can miss those of real films by about 2 eV either way. Silica's is 9.9 eV against a measured 8.9 (Afanas'ev and Stesmans, 2000)."], "quench_ps": 13.8, "partly_crystallised": false, "density_g_cm3": 3.707, "optical_permittivity_zz": 3.38, "gap_ev": {"r2scan": 3.659, "hse06": 4.868, "dielectric_dependent_pbe0": 6.068, "dielectric_dependent_pbe0_with_vibrations": 5.821}, "cations": {"Sr": {"anions_around": 6.143, "median_bond_angstrom": 2.524}, "Ti": {"anions_around": 4.857, "median_bond_angstrom": 1.867}}, "largest_force_left_ev_angstrom": 0.039, "structure_from_learned_potential": {"lattice_angstrom": [[11.997, 0.0, 0.0], [0.0, 11.997, 0.0], [0.0, 0.0, 11.997]], "sites_fractional": [["Sr", 0.4591, 0.2583, 0.0489], ["O", 0.2009, 0.2261, 0.4987], ["Sr", 0.9341, 0.0504, 0.1757], ["Ti", 0.6674, 0.5245, 0.9979], ["Sr", 0.7381, 0.8616, 0.6191], ["Ti", 0.1429, 0.096, 0.4204], ["O", 0.8364, 0.3366, 0.7935], ["Ti", 0.4837, 0.3871, 0.5547], ["Ti", 0.907, 0.6426, 0.528], ["O", 0.7876, 0.1562, 0.2504], ["Ti", 0.1663, 0.4494, 0.9445], ["O", 0.2264, 0.7591, 0.7074], ["O", 0.4046, 0.3115, 0.426], ["O", 0.9744, 0.7808, 0.9192], ["O", 0.2282, 0.4286, 0.3228], ["O", 0.7749, 0.0363, 0.4558], ["O", 0.3223, 0.4015, 0.6015], ["Sr", 0.613, 0.0361, 0.2467], ["O", 0.7939, 0.7281, 0.45], ["O", 0.611, 0.6562, 0.0416], ["Ti", 0.7121, 0.1066, 0.9759], ["Sr", 0.5247, 0.7521, 0.2352], ["O", 0.1767, 0.0453, 0.8688], ["Sr", 0.8226, 0.5361, 0.2202], ["Sr", 0.9004, 0.6176, 0.8326], ["O", 0.2999, 0.7884, 0.9338], ["Ti", 0.2715, 0.5211, 0.1801], ["O", 0.5164, 0.4409, 0.6987], ["O", 0.7984, 0.2194, 0.5981], ["O", 0.3063, 0.481, 0.8442], ["O", 0.5697, 0.2375, 0.2143], ["O", 0.707, 0.8548, 0.2302], ["Ti", 0.3475, 0.7971, 0.789], ["O", 0.8206, 0.5468, 0.0108], ["Sr", 0.1223, 0.7451, 0.0476], ["O", 0.9246, 0.9122, 0.3476], ["Ti", 0.0953, 0.5242, 0.3605], ["Ti", 0.4134, 0.153, 0.4601], ["Sr", 0.1071, 0.8092, 0.3378], ["O", 0.6649, 0.4305, 0.1184], ["O", 0.9168, 0.9578, 0.6183], ["O", 0.0804, 0.4146, 0.0609], ["Sr", 0.2486, 0.2117, 0.7112], ["Sr", 0.1931, 0.5597, 0.6831], ["O", 0.1999, 0.9, 0.1768], ["Sr", 0.4123, 0.6209, 0.9809], ["O", 0.3973, 0.137, 0.6026], ["O", 0.4676, 0.693, 0.7899], ["Sr", 0.7853, 0.7961, 0.0145], ["O", 0.0317, 0.6499, 0.4393], ["O", 0.4129, 0.2577, 0.8345], ["O", 0.864, 0.5024, 0.5425], ["O", 0.6673, 0.6518, 0.6221], ["Ti", 0.0872, 0.1585, 0.9051], ["Ti", 0.9281, 0.008, 0.4811], ["O", 0.5428, 0.5039, 0.4809], ["O", 0.0729, 0.5097, 0.8465], ["O", 0.1219, 0.0988, 0.2748], ["Ti", 0.713, 0.2761, 0.1998], ["Ti", 0.6305, 0.6452, 0.4586], ["Ti", 0.8212, 0.8036, 0.3081], ["O", 0.6892, 0.5504, 0.832], ["O", 0.3969, 0.9366, 0.7868], ["O", 0.704, 0.7839, 0.8104], ["Ti", 0.2476, 0.3659, 0.47], ["Sr", 0.8934, 0.3203, 0.4359], ["O", 0.7542, 0.2375, 0.0418], ["O", 0.5491, 0.7597, 0.4413], ["O", 0.1286, 0.4572, 0.5069], ["O", 0.5905, 0.2806, 0.5584], ["O", 0.9875, 0.1586, 0.786], ["Sr", 0.3437, 0.9807, 0.9783], ["O", 0.9892, 0.4439, 0.3038], ["Sr", 0.5306, 0.4399, 0.2812], ["Sr", 0.9082, 0.3558, 0.9802], ["O", 0.4278, 0.9398, 0.2027], ["Sr", 0.7176, 0.4295, 0.6605], ["O", 0.2269, 0.5727, 0.0379], ["Sr", 0.1652, 0.2671, 0.1673], ["O", 0.3095, 0.0641, 0.381], ["O", 0.1561, 0.6203, 0.2528], ["O", 0.1029, 0.9626, 0.4745], ["Ti", 0.296, 0.0097, 0.2252], ["O", 0.3237, 0.3892, 0.1251], ["O", 0.7386, 0.1215, 0.8236], ["Ti", 0.6747, 0.1304, 0.5279], ["O", 0.1672, 0.2894, 0.8914], ["O", 0.3985, 0.594, 0.2003], ["O", 0.5619, 0.0851, 0.983], ["O", 0.6564, 0.6116, 0.3124], ["Ti", 0.4368, 0.4052, 0.823], ["O", 0.6408, 0.037, 0.6299], ["O", 0.9413, 0.7077, 0.6559], ["Sr", 0.5216, 0.0932, 0.7705], ["O", 0.7864, 0.9958, 0.0402], ["O", 0.7456, 0.3714, 0.3133], ["Sr", 0.0537, 0.8737, 0.7509], ["O", 0.0217, 0.1694, 0.0387], ["O", 0.3077, 0.1212, 0.1236], ["O", 0.9033, 0.7327, 0.2083], ["Ti", 0.621, 0.6701, 0.767], ["O", 0.5207, 0.4445, 0.942], ["O", 0.5514, 0.1035, 0.426], ["Ti", 0.8448, 0.1988, 0.7438], ["O", 0.9938, 0.1444, 0.4577]]}, "structure_after_r2scan": {"lattice_angstrom": [[11.774, -0.245, -0.342], [-0.245, 12.019, 0.027], [-0.342, 0.027, 12.212]], "sites_fractional": [["Sr", 0.4587, 0.2736, 0.0315], ["O", 0.1851, 0.24, 0.4866], ["Sr", 0.9154, 0.0619, 0.1731], ["Ti", 0.6823, 0.5146, 0.9889], ["Sr", 0.7202, 0.8574, 0.6199], ["Ti", 0.1251, 0.0992, 0.4153], ["O", 0.8639, 0.3309, 0.7952], ["Ti", 0.4861, 0.3931, 0.5578], ["Ti", 0.9122, 0.6311, 0.5243], ["O", 0.7931, 0.1773, 0.2638], ["Ti", 0.1784, 0.4465, 0.9418], ["O", 0.231, 0.7629, 0.7302], ["O", 0.4009, 0.3168, 0.4276], ["O", 0.9856, 0.7848, 0.9195], ["O", 0.2259, 0.4296, 0.3151], ["O", 0.7586, 0.0373, 0.4642], ["O", 0.3269, 0.4035, 0.6009], ["Sr", 0.6207, 0.0448, 0.2749], ["O", 0.7988, 0.731, 0.4723], ["O", 0.638, 0.6477, 0.0241], ["Ti", 0.7081, 0.1107, 0.9722], ["Sr", 0.4924, 0.7661, 0.277], ["O", 0.1825, 0.0301, 0.8893], ["Sr", 0.8207, 0.539, 0.2202], ["Sr", 0.9102, 0.6177, 0.8382], ["O", 0.3353, 0.792, 0.9488], ["Ti", 0.266, 0.5214, 0.171], ["O", 0.5271, 0.4651, 0.692], ["O", 0.7985, 0.2206, 0.6054], ["O", 0.3031, 0.4871, 0.8371], ["O", 0.5633, 0.2299, 0.2043], ["O", 0.6725, 0.8582, 0.2426], ["Ti", 0.3654, 0.7968, 0.8027], ["O", 0.8378, 0.5305, 0.0165], ["Sr", 0.1496, 0.7566, 0.0385], ["O", 0.8898, 0.9071, 0.3495], ["Ti", 0.0916, 0.523, 0.3451], ["Ti", 0.4003, 0.1597, 0.4648], ["Sr", 0.0673, 0.8087, 0.3167], ["O", 0.6558, 0.4225, 0.1091], ["O", 0.9148, 0.9336, 0.6127], ["O", 0.1076, 0.4137, 0.0676], ["Sr", 0.2291, 0.2328, 0.7005], ["Sr", 0.1763, 0.5727, 0.6833], ["O", 0.1917, 0.8998, 0.1864], ["Sr", 0.4322, 0.6194, 0.9912], ["O", 0.3664, 0.1347, 0.5996], ["O", 0.4796, 0.6881, 0.7945], ["Sr", 0.7924, 0.7976, 0.0083], ["O", 0.011, 0.6403, 0.412], ["O", 0.4085, 0.2747, 0.8116], ["O", 0.8486, 0.4953, 0.521], ["O", 0.6797, 0.6365, 0.6283], ["Ti", 0.1007, 0.1489, 0.9105], ["Ti", 0.9187, 0.9923, 0.4797], ["O", 0.5536, 0.4998, 0.4723], ["O", 0.0698, 0.4939, 0.8513], ["O", 0.0932, 0.1114, 0.2742], ["Ti", 0.7053, 0.2834, 0.1955], ["Ti", 0.6442, 0.6405, 0.47], ["Ti", 0.7825, 0.7856, 0.3088], ["O", 0.7087, 0.534, 0.8308], ["O", 0.4128, 0.9374, 0.7938], ["O", 0.7207, 0.7654, 0.8071], ["Ti", 0.2462, 0.376, 0.463], ["Sr", 0.8796, 0.3061, 0.4205], ["O", 0.7618, 0.2338, 0.0488], ["O", 0.5575, 0.7526, 0.4693], ["O", 0.1391, 0.4772, 0.4953], ["O", 0.5777, 0.2768, 0.5819], ["O", 0.0121, 0.1507, 0.7757], ["Sr", 0.3735, 0.9875, 0.9846], ["O", 0.9831, 0.4311, 0.2932], ["Sr", 0.5185, 0.4339, 0.277], ["Sr", 0.9245, 0.3516, 0.9875], ["O", 0.428, 0.9481, 0.2141], ["Sr", 0.7322, 0.4194, 0.6628], ["O", 0.2381, 0.5774, 0.0284], ["Sr", 0.1776, 0.2627, 0.1703], ["O", 0.2954, 0.0766, 0.3736], ["O", 0.1484, 0.6182, 0.2374], ["O", 0.0891, 0.9583, 0.4572], ["Ti", 0.2943, 0.0115, 0.2262], ["O", 0.3412, 0.3958, 0.1317], ["O", 0.7585, 0.122, 0.8307], ["Ti", 0.6702, 0.1276, 0.541], ["O", 0.184, 0.2826, 0.9033], ["O", 0.396, 0.6007, 0.2048], ["O", 0.5534, 0.1062, 0.9605], ["O", 0.6742, 0.6426, 0.3186], ["Ti", 0.4346, 0.4213, 0.8042], ["O", 0.6369, 0.034, 0.6413], ["O", 0.9834, 0.6614, 0.6554], ["Sr", 0.509, 0.1106, 0.7557], ["O", 0.7631, 0.9931, 0.043], ["O", 0.7247, 0.3811, 0.3094], ["Sr", 0.0632, 0.88, 0.758], ["O", 0.0212, 0.1633, 0.0303], ["O", 0.3033, 0.1174, 0.1216], ["O", 0.8719, 0.741, 0.2049], ["Ti", 0.63, 0.65, 0.7675], ["O", 0.523, 0.4495, 0.927], ["O", 0.5391, 0.1099, 0.4382], ["Ti", 0.8624, 0.1952, 0.7462], ["O", 0.9825, 0.1353, 0.4681]]}, "run_times": ["r²SCAN and HSE06 on the channel in our DFT code, 2 runs (3 to 12 atoms): 22 to 28 s each on 16 vCPUs (AMD EPYC, Intel Xeon).", "melt, quench and vibrations of the glass with PET-MAD, 6 runs (105 atoms): 3,037 to 3,179 s each on 4 vCPUs (AMD EPYC).", "r²SCAN relaxation of the glass in our DFT code, 6 runs (105 atoms): 158 to 1,038 s each on 16 vCPUs (AMD EPYC, Intel Xeon).", "levels of the glass in our DFT code, once with HSE06 and twice with dielectric-dependent PBE0, 6 runs (105 atoms): 430 to 1,844 s each on 16 vCPUs (AMD EPYC, Intel Xeon).", "melt and quench of the film with PET-MAD, 16 runs (127 atoms): 1,414 to 2,764 s each on 4 vCPUs (AMD EPYC, Intel Xeon).", "relaxation of the sheet on the film with PET-MAD and D3, 16 runs (163 atoms): 468 to 763 s each on 4 vCPUs (AMD EPYC).", "r²SCAN+rVV10 relaxation of the stack in our DFT code, 16 runs (163 atoms): 71 to 188 s each on 16 vCPUs (AMD EPYC, Intel Xeon)."]}